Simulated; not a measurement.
{"capacitor": "A film of wurtzite AlN (0001), 8 cation planes thick, at the polar bulk's lattice, between Rh(111) electrodes", "model": "It's a periodic stack at 0 K, which starts as one domain with abrupt, coherent interfaces, though the search may move their outermost anions. One slab of the electrode joins the film's top to the next image's bottom, which shorts the capacitor. The cell's area is 25.0 Å², each plane has 3 of the film's cations, and the electrodes are strained onto it. Unless a change is named, the film starts stoichiometric, in whole bilayers. Polarisation is counted from the flat, layered form's, so it points to the metal-polar face.", "method": "Plane-wave PAW DFT in VASP 6.6.1 at 520 eV, with 6 irreducible k-points, Gaussian smearing of 0.15 eV and no spin. For each face the learned potential PET-MAD proposed structures, from a basin-hopping search of the registry and the outermost atoms' places, at one orientation of the electrode. Where it found several low ones, they were ranked by three DFT steps each, in a film of 6 cation planes whose middle was held as in the bulk. The whole stack's atoms and its third cell vector were then relaxed in r²SCAN+rVV10, with PET-MAD proposing the steps. Every other method is a single point on that structure. A barrier is the distance from the Fermi level to the film's band edge, extrapolated to its outermost cations along the straight line of the electrostatic potential at its middle's atoms, whose slope is the field. In a polar (001) fluorite that line is fitted with a tail from each face, which falls to 31% a plane, so its field is the one that the middle would have without the faces' distortions. r²SCAN+rVV10's edges are those of a crystal that repeats the film's middle, on a Γ-centred mesh and without spin–orbit coupling. Each other method's edges are those, moved by its difference from r²SCAN+rVV10 in the bulk. r²SCAN+rVV10, PBEsol, LDA and RPBE, whose gaps are too small, are each self-consistent in the whole stack, as is TASK, whose gap is wider. The values with HSE06's edges keep r²SCAN+rVV10's potential and Fermi level in the stack. The polarisation is the Berry phase of the crystal that repeats the middle, and the displacement field adds the electrons' response to the film's field, by PBEsol's optical permittivity. A layer's offset is null where it lacks a fifth or more of the bulk's anions. A contact is a pair within 1.2 times the sum of its covalent radii, and isn't a bond where anions lie between two metals.", "known_errors": "These ideal interfaces miss our marks against measured ones, which are rough, oxidised and full of defects. Our 52 barriers with HSE06's edges are a mean of 0.6 eV (28%) off, counting three that we couldn't calculate as wholly wrong, and their changes between electrodes 0.47 eV (94%), with 71% of signs right. In GaN the Fermi level always came out too near the valence band, by up to 1.2 eV. In our own tests, HSE06 in the whole stack differed from its edges alone by a mean of 0.15 eV, and by up to 0.7 (25%). An electrode twice as thick moved two stacks' barriers by up to 0.07 eV (3%), and Quantum ESPRESSO matched VASP's PBEsol barriers to a mean of 0.01 eV (under 1%). The barriers' changes on switching also miss our mark. Eight are a mean of 0.7 eV (130%) from measured ones, which is worse than guessing no change. SrRuO₃'s screening length on BaTiO₃ is 2.1 and 3.4 times two measured ones. An electrode twice as thick moved two stacks' changes by 0.05 eV (14 and 10%). Faces of nearly the same energy can have very different barriers, and the search can miss a lower one. Between HfO₂, Hf₀.₅Zr₀.₅O₂ and ZrO₂ on one electrode, beyond the usual shift between those films, 30% of the barriers differed by over 0.25 eV (14% of their mean), and the worst by 2.5 eV, which can reverse the change on switching. So such a difference may come from the face that was found, and not from the film or electrode.", "numerical_checks": "The relaxation took 4 DFT points, and left a largest force of 0.020 eV/Å. A single point with spin ended with no moment over 0.05 µB. A finer k-mesh moves PBEsol's barriers by up to 0.012 eV (0.3% of its gap), and the voltage across the film from -0.048 to -0.059 V (by 21%).", "the_film's_bulk": {"lattice": "stress-free", "atoms_in_its_cell": 4, "that_cell's_r²SCAN+rVV10_edges_A": [3.101, 3.101, 4.968], "angles_deg": [90.0, 90.0, 120.0], "gaps_eV": {"r²SCAN+rVV10": 4.93, "PBEsol": 4.22, "LDA": 4.32, "RPBE": 4.34, "TASK": 6.01, "HSE06": 5.67}, "the_polar_phase's_r²SCAN+rVV10_polarisation_across_the_film_uC_per_cm2": 135.2, "its_PBEsol_optical_permittivity": 4.7}, "the_electrodes": {"crystal": "fcc Rh", "face": "Rh(111)", "r²SCAN+rVV10_bulk_a_b_c_A": [3.795, 3.795, 3.795], "principal_strains_to_fit_the_film_percent": [0.1, 0.1], "atomic_planes": 5, "atoms_in_its_first_plane": {"Rh": 4}}, "on_switching": {"about": "The downward state is the upward one inverted. Each polarity has its own lowest interfaces, so these include any change in their bonding or registry, which a real electrode may not follow. The effective screening length is ε₀ times the barrier's change over the displacement field's, and is negative where that bonding outweighs the imperfect screening.", "either_electrode": {"electron_barrier_with_the_polarisation_pointing_away_less_towards_it_eV": {"r²SCAN+rVV10": 0.08, "PBEsol": 0.05, "LDA": 0.07, "RPBE": 0.06, "TASK": 0.1, "the_methods_agree_in_sign": "too close to tell", "PBEsol_on_a_finer_k-mesh": 0.06}, "r²SCAN+rVV10_effective_screening_length_A": 0.003}}, "polarised_upwards": {"outcome": "It stays polar, with 100% of the bulk's polarisation across its middle.", "between_the_outermost_cation_planes_A": 17.42, "barriers_at_the_bottom_and_top_eV": {"HSE06's edges on r²SCAN+rVV10's line-up": {"for_electrons": [3.49, 3.41], "for_holes": [2.18, 2.26]}, "r²SCAN+rVV10": {"for_electrons": [3.4, 3.32], "for_holes": [1.53, 1.61]}, "PBEsol": {"for_electrons": [2.85, 2.8], "for_holes": [1.37, 1.42]}, "LDA": {"for_electrons": [2.96, 2.89], "for_holes": [1.36, 1.43]}, "RPBE": {"for_electrons": [2.94, 2.88], "for_holes": [1.4, 1.46]}, "TASK": {"for_electrons": [4.28, 4.18], "for_holes": [1.73, 1.83]}, "PBEsol_on_a_finer_k-mesh": {"for_electrons": [2.85, 2.79], "for_holes": [1.37, 1.43]}}, "upward_field_in_the_film_MV_per_cm": {"r²SCAN+rVV10": -0.5, "PBEsol": -0.3, "LDA": -0.4, "RPBE": -0.3, "TASK": -0.6}, "r²SCAN+rVV10_in_the_middle": {"upward_polarisation_of_its_structure_at_no_field_uC_per_cm2": 134.9, "upward_displacement_field_uC_per_cm2": 134.7, "strain_across_the_film_percent": -0.1}, "r²SCAN+rVV10_cation_planes_from_the_bottom": {"height_A": [0.0, 2.49, 4.97, 7.45, 9.93, 12.42, 14.9, 17.42], "cations'_offset_above_their_layer's_anions_A": [0.54, 0.58, 0.59, 0.59, 0.59, 0.59, 0.59, 0.63], "that_offset_in_the_bulk_A": [0.59, 0.59, 0.59, 0.59, 0.59, 0.59, 0.59, 0.59], "states_at_the_Fermi_level_per_eV_and_cation": [0.012, 0.0012, 0.00015, 2.8e-05, 7.9e-05, 0.00061, 0.0065, 0.017], "cations'_mean_Bader_charge_e": [2.39, 2.4, 2.4, 2.4, 2.4, 2.4, 2.4, 2.31]}, "r²SCAN+rVV10_interfaces": {"bottom": {"outermost_cations_to_the_electrode's_first_plane_A": 2.58, "that_plane's_buckling_A": 0.1, "outermost_non-metals'_heights_beyond_those_cations_A": {"N": [0.53, 0.54, 0.55]}, "contacts_from_the_film_to_the_electrode": [{"pair": "N–Rh", "per_nm2": 12.0, "shortest_and_mean_A": [2.14, 2.16]}, {"pair": "Al–Rh", "per_nm2": 12.0, "shortest_and_mean_A": [2.74, 2.75]}], "Bader_charge_of_the_electrode's_nearer_half_e_per_nm2": 2.13, "outermost_non-metals'_mean_Bader_charges_e": {"N": -2.02}, "search": "PET-MAD relaxed 192 structures, and DFT tried 2. In J/m² over the chosen one they had 0.00, 0.01 in r²SCAN+rVV10, roughly, and 0.00, 0.02 on PET-MAD."}, "top": {"outermost_cations_to_the_electrode's_first_plane_A": 2.37, "that_plane's_buckling_A": 0.09, "outermost_non-metals'_heights_beyond_those_cations_A": {"N": [-0.64, -0.63, -0.61]}, "contacts_from_the_film_to_the_electrode": [{"pair": "Al–Rh", "per_nm2": 28.0, "shortest_and_mean_A": [2.49, 2.79]}], "Bader_charge_of_the_electrode's_nearer_half_e_per_nm2": -6.13, "outermost_non-metals'_mean_Bader_charges_e": {"N": -2.36}, "search": "PET-MAD relaxed 192 structures, and DFT tried 2. In J/m² over the chosen one they had 0.01, 0.00 in r²SCAN+rVV10, roughly, and -0.01, 0.00 on PET-MAD."}}, "r²SCAN+rVV10_structure": {"formula": "N24Al24Rh20", "cell_A": [[0.0, 5.371, 0.0], [-4.651, 2.685, 0.0], [-1.374, -1.263, 31.103]], "atoms_x_y_z_A": "Rh -4.63 7.20 -4.76; Rh -2.34 5.81 -4.75; Rh -2.27 3.12 -4.75; Rh -4.63 4.47 -4.74; Rh -1.52 4.50 -2.65; Rh -3.96 5.88 -2.56; Rh -1.54 1.68 -2.56; Rh -3.76 3.20 -2.55; N -0.03 3.57 -0.55; N -1.60 6.29 -0.54; N -3.17 3.57 -0.53; Al -0.05 5.37 0.00; Al -1.60 2.69 0.00; Al -3.14 5.37 0.00; N -0.06 5.37 1.90; N -1.60 2.69 1.90; N -3.15 5.37 1.90; Al -1.60 6.27 2.49; Al -3.16 3.58 2.49; Al -0.05 3.58 2.49; N -3.16 3.58 4.38; N -1.60 6.27 4.39; N -0.05 3.58 4.39; Al -0.05 5.37 4.97; Al -1.60 2.69 4.97; Al -3.15 5.37 4.97; N -0.05 5.38 6.87; N -1.60 2.69 6.87; N -3.15 5.37 6.87; Al -1.60 6.27 7.45; Al -3.15 3.59 7.45; Al -0.05 3.59 7.45; N -1.60 6.27 9.35; N -3.15 3.59 9.35; N -0.05 3.59 9.35; Al -1.60 2.69 9.93; Al -0.05 5.38 9.94; Al -3.15 5.38 9.94; N -0.05 5.38 11.83; N -1.60 2.69 11.83; N -3.15 5.38 11.83; Al -3.15 3.59 12.41; Al -0.05 3.59 12.41; Al -1.60 6.27 12.42; N -3.15 3.58 14.31; N -0.05 3.58 14.31; N -1.60 6.27 14.32; Al -0.05 5.37 14.89; Al -1.60 2.70 14.90; Al -3.15 5.37 14.90; N -0.05 5.37 16.78; N -3.15 5.37 16.80; N -1.60 2.69 16.81; Al -1.60 6.27 17.40; Al -0.03 3.60 17.43; Al -3.16 3.57 17.44; Rh -1.33 3.21 19.76; Rh -3.66 7.23 19.77; Rh -3.66 4.56 19.80; Rh -1.33 5.90 19.85; Rh -2.90 3.22 21.97; Rh -0.57 4.54 21.97; Rh -0.57 1.88 21.99; Rh -2.89 5.91 22.00; Rh -4.45 3.22 24.15; Rh -2.12 4.55 24.16; Rh -2.12 1.87 24.16; Rh -4.44 5.90 24.19"}}, "run_times": ["r²SCAN+rVV10 relaxation of the film's bulk crystal in VASP (4 atoms): 126 s on 32 vCPUs (AMD EPYC).", "r²SCAN+rVV10, PBEsol, LDA, RPBE, TASK band edges of the film's bulk crystal in VASP (4 atoms): 22 s on 32 vCPUs (AMD EPYC).", "HSE06 band edges of the film's bulk crystal in VASP (4 atoms): 49 s on 32 vCPUs (AMD EPYC).", "r²SCAN+rVV10 Berry phases and PBEsol optical permittivity of the film's bulk crystal in VASP (4 atoms): 206 s on 32 vCPUs (Intel Xeon).", "r²SCAN+rVV10 relaxation of an electrode's bulk crystal in VASP (4 atoms): 387 s on 16 vCPUs (AMD EPYC).", "search for an interface's structure with the learned potential PET-MAD, 2 runs (44 atoms): 285 to 322 s each on 32 vCPUs (AMD EPYC).", "first relaxation of a capacitor with the learned potential PET-MAD, 4 runs (56 to 68 atoms): 12 to 20 s each on 8 vCPUs (AMD EPYC, Intel Xeon).", "r²SCAN+rVV10 relaxation of a capacitor in VASP, with steps from PET-MAD, 4 runs (56 to 68 atoms): 468 to 781 s each on 32 vCPUs (AMD EPYC).", "r²SCAN+rVV10 single point of a capacitor in VASP, with Bader charges by critic2 (68 atoms): 333 s on 32 vCPUs (Intel Xeon).", "PBEsol, LDA, RPBE single points of a capacitor in VASP (68 atoms): 219 s on 32 vCPUs (Intel Xeon).", "PBEsol single point of a capacitor in VASP (68 atoms): 270 s on 32 vCPUs (AMD EPYC).", "r²SCAN+rVV10 single point of a capacitor with spin in VASP (68 atoms): 556 s on 32 vCPUs (AMD EPYC).", "TASK single point of a capacitor in VASP (68 atoms): 257 s on 32 vCPUs (AMD EPYC).", "r²SCAN+rVV10 band edges and Berry phase of a crystal that repeats the film's middle in VASP (4 atoms): 56 s on 32 vCPUs (AMD EPYC)."]}